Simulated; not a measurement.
{"formula": "Pb2O3", "space_group": "P2_1/c", "property": "relaxed structure and formation energy", "method": {"name": "r²SCAN", "program": "dft", "known_error": "On oxides and halides in our tests, it missed measured formation enthalpies by 0.07 eV per atom and volumes by 1% on average. Its competing phases and elements may have used one too. Put on one zero, their energies agreed within 0.13 meV per atom in nine of ten, but about one magnetic run in fifty ended in another state."}, "notes": ["A learned potential took the relaxation's first steps, and DFT finished it. No distortion of lower symmetry was looked for, except any that an order of spins or orbitals brings, so the crystal may be unstable against one.", "The values with spin–orbit coupling rest on a further run, with no atom moved. All the others leave it out. In our tests on four compounds of Pb, formation energies lay 0.12 eV per atom below measured enthalpies on average without the coupling, and 0.03 below with it.", "The hull is built from a list of measured and predicted phases of these elements, in the same method. Most of those were relaxed by a learned potential and then loosely by DFT, which in a few left the potential's cell as it was.", "Without spin–orbit coupling, which lowers free atoms of Tl, Pb, Bi and Po, the cohesive energy is too high.", "A label such as Pb1 counts that element's sites, in the structure's order.", "The formation energy is relative to fcc Pb and O₂ molecules.", "The gap in r²SCAN is typically 20 to 30% too narrow, by our tests."], "values": {"formation_energy_eV_per_atom": -1.097, "energy_above_hull_meV_per_atom": 9, "cohesive_energy_eV_per_atom": 3.93, "band_gap_eV": 1.41, "gap_is_direct": false, "least_direct_gap_eV": 1.53, "density_g_per_cm3": 9.82, "volume_Å3_per_atom": 15.63, "magnetic_order": "none", "formation_energy_with_spin_orbit_eV_per_atom": -0.989, "band_gap_with_spin_orbit_eV": 1.39, "least_direct_gap_with_spin_orbit_eV": 1.51, "dimensions_of_bonding": 3, "is_polar": false, "nearest_neighbours_Å": {"Pb–O": 2.11}, "neighbours": {"Pb1": "6 O at 2.11 to 2.23 Å [PbO₆ octahedron, angles 80 to 97°]", "Pb2": "6 O (3 at 2.28 to 2.44 and 3 at 2.74 to 3.06 Å) [1 more O at 3.34 Å]", "O1": "3 Pb (1 at 2.21, 1 at 2.22 and 1 at 2.23 Å)", "O2": "4 Pb (3 at 2.19 to 2.40 and 1 at 2.74 Å)", "O3": "4 Pb (3 at 2.11 to 2.44 and 1 at 2.98 Å)"}, "shortest_distances_of_other_pairs_Å": {"Pb–Pb": 3.32}, "lowest_mixture_of_other_formulas": [{"formula": "Pb3O4", "space_group": "P4_2/mbc", "share_of_atoms": 0.7, "formation_energy_eV_per_atom": -1.166, "structure_is_from": "the Materials Project"}, {"formula": "PbO2", "space_group": "P4_2/mnm", "share_of_atoms": 0.3, "formation_energy_eV_per_atom": -0.964, "structure_is_from": "the Materials Project"}], "energy_above_that_mixture_meV_per_atom": 9}, "measured": ["Measured: density 10.05 g/cm³ (298 K).", "Measured: density 10.05 g/cm³ (monoclinic).", "Measured: formation enthalpy -491.7 kJ/mol (298 K).", "Measured: volume 15.28 Å³/atom (diffraction)."], "structure": {"cell": {"a": 7.601, "b": 5.673, "c": 7.879, "beta": 113.02}, "sites": [["Pb", "4e", 0.0871, 0.2457, 0.1165], ["Pb", "4e", 0.3876, 0.7423, 0.8499], ["O", "4e", 0.0629, 0.0697, 0.3584], ["O", "4e", 0.1907, 0.5899, 0.551], ["O", "4e", 0.3677, 0.1272, 0.7621]], "relaxed_in": "r²SCAN", "before_relaxation": {"source": "a calculated one from the Materials Project", "space_group": "P2_1/c", "cell": {"a": 7.601, "b": 5.681, "c": 7.851, "beta": 112.93}, "sites": [["Pb", "4e", 0.0886, 0.2456, 0.1171], ["Pb", "4e", 0.3877, 0.7417, 0.8539], ["O", "4e", 0.0663, 0.0675, 0.3596], ["O", "4e", 0.1906, 0.5912, 0.5504], ["O", "4e", 0.3687, 0.1269, 0.7651]]}}, "notes_on_the_results": {"notes": ["Through its 6 O, Pb1 shares edges with 4 Pb, and corners with 10 Pb (Pb–O–Pb 115 to 140°). Through its 6 O, Pb2 shares edges with 5 Pb, and corners with 8 Pb (Pb–O–Pb 113 to 140°).", "Learned potentials relaxed some other structures of this formula and put them higher, and DFT didn't calculate them, so one may still be lower. The nearest are in space groups P2_1/m, Pmn2_1 and P4/nmm, and are estimated to lie about 25, 85 and 130 meV per atom higher.", "The relaxed crystal is itself among the listed phases, one from the Materials Project, and the Materials Project or the COD lists a sample in its space group.", "No moments survive from a start with parallel spins.", "The band gap is indirect, from a point near k = (0.06, 0.19, −0.06) to the zone-boundary point k = (0.5, 0, 0). The least direct gap lies at the zone-boundary point k = (0.5, 0, 0). Here k is in the reciprocal axes of the conventional cell."]}, "run_times": {"relaxation_and_ground_state": ["r²SCAN single point, 2 runs (20 atoms): 5 s (24 k-points) and 14 s (36 k-points, spin-polarised) on 4 vCPUs (AMD EPYC).", "r²SCAN single point (20 atoms, 120 k-points): 12 s on 16 vCPUs (AMD EPYC).", "r²SCAN relaxation (20 atoms, 36 k-points, 7 steps): 8 s on 16 vCPUs (AMD EPYC).", "r²SCAN single point with band energies, 2 runs (20 atoms, 36 k-points): 8 s (bands at 33 k-points) and 11 s (bands at 94 k-points) on 16 vCPUs (AMD EPYC).", "r²SCAN+SOC single point with band energies (20 atoms, 24 k-points, bands at 14 k-points): 15 s on 16 vCPUs (AMD EPYC).", "Together these used 16 vCPU-minutes."]}}